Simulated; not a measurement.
{"formula": "Li3Ba2HgSb4", "space_group": "P-4m2", "property": "optical response and colour of a metal", "method": {"name": "r²SCAN+rVV10", "program": "dft", "known_error": "In our tests on 21 metals, its reflectance near 633 nm missed the measured one by 4 percentage points in the median, but by 19 to 28 in copper, TiN and AuAl₂, and in an earlier test by 38 in VN."}, "notes": ["The spectrum is that of independent particles, without local fields or spin–orbit coupling. The free electrons' damping isn't calculated, but taken as 0.1 eV. The transitions between bands are smeared by 0.1 eV, and their lifetimes, which would smooth peaks and dips, are left out.", "A reflectance is a flat surface's at normal incidence, and the colour is that of its mirror reflection in daylight. They and ε are means over polarisations. The film is free-standing and has that mean ε, and the sunlight is AM1.5G. The sphere is far smaller than the wavelength, and a value for a range is a mean over photon energy. The dip is the lowest clear local minimum from 390 to 750 nm, and its place is only rough.", "The lowest plasmon is taken as the first energy at which ε₁ rises through zero with an ε₂ under 2, or under 5 if that zero is sharp. The strongest peak of energy loss can lie far higher. Over 8 eV ε₁ often grazes zero, so the plasmon can be many eV wide, and another zero could have counted. Its energy hasn't been tested against measurement."], "values": {"unscreened_plasma_energy_of_free_electrons_eV": 4.33, "least_unscreened_plasma_energy_over_polarisations_eV": 0.24, "polarisation_of_plasmon_and_onset": "across c", "lowest_plasmon_eV": 11.46, "interband_onset_eV": null, "reflectance_percent": {"450 nm": 44, "550 nm": 35, "633 nm": 33, "650 nm": 32}, "permittivity_at_633_nm": {"ε1": 7.8, "ε2": 7.6}, "dip_in_reflectance": {"wavelength_nm": 740, "reflectance_percent": 30}, "interband_ε2": {"0.5 eV": 6.5, "0.75 eV": 2.7, "1 eV": 3.6, "1.25 eV": 4.0, "1.5 eV": 4.2, "2 eV": 7.4, "3 eV": 14, "5 eV": 7.1}, "colour_CIELAB": {"L*": 66, "a*": 1, "b*": -9, "C*": 10}, "sunlight_absorbed_by_an_opaque_piece_percent": 54, "daylight_through_a_10_nm_film_percent": 42, "width_of_hyperbolic_range_eV": 1.0, "absorption_of_a_small_sphere_in_water_um2_per_um3": {"400 to 700 nm": 12, "700 to 1350 nm": 11}, "mean_interband_ε2_from_800_to_2500_nm": 3.7}, "structure": {"cell": {"a": 4.78, "c": 11.647}, "sites": [["Li", "1a", 0, 0, 0], ["Li", "2g", 0, 0.5, 0.3749], ["Ba", "2g", 0, 0.5, 0.7453], ["Hg", "1b", 0.5, 0.5, 0], ["Sb", "1c", 0.5, 0.5, 0.5], ["Sb", "1d", 0, 0, 0.5], ["Sb", "2g", 0, 0.5, 0.1423]], "relaxed_in": "r²SCAN+rVV10", "starting_structure": "a calculated one from the Alexandria database"}, "ground_state": {"method": "r²SCAN+rVV10", "program": "dft", "energy_above_hull_meV_per_atom": 0, "magnetic_order": "none"}, "notes_on_the_results": {"notes": ["The free electrons' plasma energy is 4.33 eV (5.3 across c and 0.2 along c). The plasmon is given for light polarised across c, where the crystal conducts best. That polarisation's ε₁ first rises through zero at 1.55 eV, but with an ε₂ of 5.2 that is too damped to count as a plasmon. The lowest zero that is sharp, or has little loss, is the plasmon at 11.46 eV.", "Up to 8 eV, the mean ε₂ of the transitions between bands has a local peak of 14 at 3.0 eV. For light polarised across c, the ε₂ of the transitions between bands is already over 1 at 0.3 eV, the lowest energy that is looked at, so no onset is given. A clear window, in which it stays under 1 just above the plasmon, is looked for only where the plasmon lies under 5 eV.", "At 633 nm, depending on the polarisation, it reflects 30% across c and 37% along c, a contrast of 7 points.", "Between 0.5 and 5 eV, a small sphere of it in water absorbs with its most prominent peak at 1.41 eV, where its cross-section for each volume is 19 μm² per μm³ and ε is −2.9 + 5.3i for the polarisation that absorbs most. By 5 eV that cross-section has risen further, to 75. The sphere's plasmon needs ε₁ near −3.5 and a small ε₂.", "From 0.3 eV, the lowest energy that is looked at, to 1.30 eV the crystal is hyperbolic: ε₁ is negative for one polarisation and positive for another, and in both larger in size than ε₂. The loss matters least at 0.68 eV, where ε is −52 + 13i across c and 14 + 0.67i along c. Its upper end is set by the negative ε₁, and just beyond it ε is −5.4 + 5.5i across c."]}, "run_times": {"this_property": ["r²SCAN+rVV10 single point with independent-particle optics (10 atoms, 256 k-points, 128-point k-mesh for the optics, 140 bands, k·p interpolation between the k-points): 2.0 min on 4 vCPUs (Intel Xeon)."]}}